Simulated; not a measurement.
{"material": "MgIn on Ge(110)", "family": "metallic compounds on silicon and germanium", "design": {"semiconductor": "Ge", "face": "(110)", "contact": "MgIn"}, "name": "MgIn on Ge(110)", "semiconductor": "Ge", "semiconductor_face": "(110)", "contact": "MgIn", "contact_structure": "relaxed from COD 1538230", "contact_space_group": "P4/mmm", "spin": "none, so any magnetic order is left out", "terminating_element": null, "segregated_element": null, "method": "Periodic cells of alternating semiconductor and contact, each with two interfaces and its own orientation of the contact, which takes the strain. The learned potential PET-MAD chose each cell's endings and arrangement. Our DFT code then relaxed all but the semiconductor's middle in r²SCAN (PAW, 480 eV). A barrier joins r²SCAN's Fermi level to the bulk's HSE06 band edges through the electrostatic potential in that middle, with spin–orbit coupling in the valence edge. It and the interface energy are means of the cell's two interfaces. The interface energy is against the bulk semiconductor and the strained contact, whose strain energy is the learned potential's, at the chemical potentials given, which are in the middle of any range that is left free, and against the pure element for any added atoms. That with no reservoir has each cell at the potentials that favour it least, of those that the two crystals allow. A relaxation has settled once its forces are under 0.12 eV/Å and the next step promises under 0.03 eV, or once they are under 0.35 eV/Å and two steps have gained under 0.03 eV.", "check_against_measurements": {"summary": "This method failed its comparison with measurements on such contacts. Against published barriers of 12 compound contacts on Si and Ge, half of them sputtered nitrides and most with one reading, it was 0.30 eV off (root mean square). The difference between two contacts was 0.36 eV off, which is worse than the 0.26 eV of predicting none, and had the right sign in only 7 of 18 pairs that differ by 0.2 eV or more. Three of the nitrides, including the worst miss, had an amorphous layer at the interface, which the calculation lacks, but it fails without them too. SiGe and interface energies are unchecked. So these values are this method's, and aren't known to be a real contact's.", "properties": {}}, "known_limit": "In the comparison with measurements, six of the seven contacts on Ge whose electron barriers were calculated under 0.35 eV measure 0.49 to 0.60 eV. So a low calculated electron barrier on Ge, or a high one for holes, is probably not a real contact's.", "notes": ["every interface is clean and at 0 K; the search lets the outer 3 to 4 Å of each crystal mix, which for a reactive metal can take up most or all of the contact, as that may be only 11 Å thick", "the search is short and can miss the lowest arrangement, and the barriers have no image lowering or band bending", "the k-mesh is shifted to leave out the zone's centre, so states at a band's very edge aren't sampled; a negative barrier means that the Fermi level lies in the band, and its size is rough", "VASP supplied the band edges' small steps from the k-mesh to the true extrema, and the spin–orbit shift"], "caution": "Some of these results are doubtful; see the notes after them.", "electron_barrier_eV": 0.62, "hole_barrier_eV": 0.03, "hse06_band_gap_eV": 0.65, "interface_energy_J_per_m2": 0.46, "interface_energy_with_no_reservoir_J_per_m2": 0.52, "values_are": "means over the cells", "cells_without_a_result": 0, "barrier_standard_error_eV": 0.07, "barrier_standard_error_is": "from the 0.14 eV by which such a contact's cells usually scatter", "chemical_potentials_against_the_elements_eV": {"Ge": 0.0, "Mg": -0.14, "In": -0.14}, "cells": [{"contact_face": "(001)", "contact_strains_percent": [2.0, -3.9], "area_angstrom2": 91.1, "formula": "Ge106In27Mg34", "electron_barrier_eV": 0.56, "hole_barrier_eV": 0.09, "interface_energy_J_per_m2": 0.38, "k_mesh": [4, 4, 1], "largest_force_eV_per_angstrom": 0.054, "relaxation_settled": true, "thickest_mixed_layer_angstrom": 0.3, "contact_atoms": 61, "contact_atoms_over_3.6_angstrom_from_the_semiconductors": 43, "structure_from_the_learned_potential": {"lattice_angstrom": [[8.027, 5.676, 0.0], [-8.027, 5.676, 0.0], [3.346, -1.71, 41.865]], "species": ["In", "In", "In", "In", "In", "In", "In", "In", "In", "Mg", "Mg", "Mg", "Mg", "Mg", "Ge", "Mg", "Mg", "Mg", "Ge", "Ge", "Ge", "Ge", "Ge", "Ge", "Ge", "Ge", "Ge", "Ge", "Ge", "Ge", "Ge", "Ge", "Ge", "Ge", "Ge", "Ge", "Ge", "Ge", "Ge", "Ge", "Ge", "Ge", "Ge", "Ge", "Ge", "Ge", "Ge", "Ge", "Ge", "Ge", "Ge", "Ge", "Ge", "Ge", "Ge", "Ge", "Ge", "Ge", "Ge", "Ge", "Ge", "Ge", "Ge", "Ge", "Ge", "Ge", "Ge", "Ge", "Ge", "Ge", "Ge", "Ge", "Ge", "Ge", "Ge", "Ge", "Ge", "Ge", "Ge", "Ge", "Ge", "Ge", "Ge", "Ge", "Ge", "Ge", "Ge", "Ge", "Ge", "Ge", "Ge", "Ge", "Ge", "Ge", "Ge", "Ge", "Ge", "Ge", "Ge", "Ge", "Ge", "Ge", "Ge", "Ge", "Ge", "Ge", "Ge", "Ge", "Ge", "Ge", "Ge", "Ge", "Ge", "Ge", "Ge", "Ge", "Ge", "Ge", "Ge", "Ge", "Ge", "Ge", "Mg", "Mg", "Mg", "Ge", "Mg", "Mg", "Mg", "Mg", "Mg", "In", "In", "In", "In", "In", "In", "In", "In", "In", "Mg", "Mg", "Mg", "Mg", "Mg", "Mg", "Mg", "Mg", "Mg", "In", "In", "In", "In", "In", "In", "In", "In", "In", "Mg", "Mg", "Mg", "Mg", "Mg", "Mg", "Mg", "Mg", "Mg"], "cartesian_positions_angstrom": [[-1.323, 9.138, -16.705], [1.292, 7.238, -16.658], [3.99, 5.344, -16.668], [2.262, 2.806, -16.569], [-2.204, 2.259, -16.561], [-4.952, 4.116, -16.518], [-3.14, 6.545, -16.506], [-0.519, 4.85, -16.46], [0.386, 0.394, -16.426], [0.702, 9.285, -14.593], [-3.277, 8.722, -14.543], [0.213, 2.877, -14.388], [4.033, 8.187, -14.153], [-5.35, 6.252, -14.098], [3.972, 5.557, -13.947], [6.573, 6.093, -13.858], [1.392, 6.237, -13.818], [-1.96, 5.871, -13.703], [-1.884, 2.849, -12.266], [-4.016, 4.484, -12.223], [1.987, 2.647, -12.195], [1.954, 8.556, -12.195], [-1.919, 8.294, -12.141], [0.089, 4.46, -12.116], [-0.114, 10.044, -12.117], [4.015, 4.054, -11.958], [-1.994, 1.495, -10.131], [2.012, 7.156, -10.104], [-6.049, 7.074, -10.066], [4.025, 5.7, -10.084], [-4.019, 5.65, -10.041], [7.988, 5.673, -10.032], [-2.0, 7.064, -10.017], [0.036, 5.679, -9.988], [2.02, 2.823, -8.046], [-2.008, 2.827, -8.049], [2.01, 8.511, -8.039], [-2.016, 8.516, -8.028], [4.013, 4.284, -8.047], [-0.008, 9.928, -8.025], [-4.012, 4.25, -8.023], [0.014, 4.237, -8.008], [2.007, 7.095, -6.02], [-2.007, 7.095, -6.02], [6.02, 7.095, -6.02], [-6.02, 7.095, -6.02], [-4.013, 5.676, -6.02], [0.0, 0.0, -6.02], [0.0, 5.676, -6.02], [4.013, 5.676, -6.02], [-4.013, 4.257, -4.013], [0.0, 9.932, -4.013], [0.0, 4.257, -4.013], [4.013, 4.257, -4.013], [-2.007, 8.514, -4.013], [2.007, 2.838, -4.013], [2.007, 8.514, -4.013], [-2.007, 2.838, -4.013], [-2.007, 7.095, -2.007], [-6.02, 7.095, -2.007], [2.007, 7.095, -2.007], [6.02, 7.095, -2.007], [-8.027, 5.676, -2.007], [4.013, 5.676, -2.007], [-4.013, 5.676, -2.007], [0.0, 5.676, -2.007], [0.0, 9.932, 0.0], [4.013, 4.257, 0.0], [-4.013, 4.257, 0.0], [0.0, 4.257, 0.0], [2.007, 2.838, 0.0], [-2.007, 2.838, 0.0], [-2.007, 8.514, 0.0], [2.007, 8.514, 0.0], [-6.02, 7.095, 2.007], [6.02, 7.095, 2.007], [-2.007, 7.095, 2.007], [2.007, 7.095, 2.007], [4.013, 5.676, 2.007], [0.0, 5.676, 2.007], [-8.027, 5.676, 2.007], [-4.013, 5.676, 2.007], [4.013, 4.257, 4.013], [0.0, 4.257, 4.013], [0.0, 9.932, 4.013], [-4.013, 4.257, 4.013], [-2.007, 2.838, 4.013], [2.007, 8.514, 4.013], [2.007, 2.838, 4.013], [-2.007, 8.514, 4.013], [6.02, 7.095, 6.02], [2.007, 7.095, 6.02], [-6.02, 7.095, 6.02], [-2.007, 7.095, 6.02], [0.0, 5.676, 6.02], [-4.013, 5.676, 6.02], [4.013, 5.676, 6.02], [0.0, 0.0, 6.02], [-2.02, 2.86, 8.006], [2.006, 2.846, 8.021], [-1.998, 8.517, 8.025], [0.011, 9.929, 8.027], [4.012, 4.26, 8.039], [2.009, 8.486, 8.047], [-4.026, 4.271, 8.045], [0.002, 4.268, 8.05], [5.983, 7.092, 9.984], [-0.005, 0.036, 10.012], [2.016, 1.446, 10.038], [-1.967, 7.102, 10.034], [-3.982, 5.699, 10.063], [1.994, 7.072, 10.082], [4.006, 5.617, 10.103], [-0.013, 5.602, 10.132], [2.008, 8.719, 11.953], [-2.089, 2.632, 12.11], [-1.894, 8.405, 12.119], [-0.086, 10.146, 12.129], [4.062, 4.212, 12.188], [-3.988, 4.44, 12.185], [2.014, 2.61, 12.217], [-0.124, 4.24, 12.261], [-0.058, 1.219, 13.686], [4.618, 6.53, 13.805], [-0.566, 6.678, 13.865], [2.042, 7.216, 13.945], [-4.716, 6.503, 14.089], [1.964, 4.587, 14.149], [-2.242, 4.215, 14.388], [1.217, 9.71, 14.546], [-2.75, 9.148, 14.592], [-2.436, 6.698, 16.419], [-1.528, 2.239, 16.458], [-6.933, 6.228, 16.493], [2.904, 2.979, 16.516], [0.154, 4.832, 16.554], [-4.315, 4.288, 16.557], [1.986, 7.422, 16.665], [4.684, 5.532, 16.649], [-0.726, 9.302, 16.706], [4.248, 7.746, 18.725], [-2.032, 4.557, 18.691], [-0.274, 7.086, 18.741], [6.901, 5.843, 18.778], [0.645, 2.687, 18.719], [2.436, 5.185, 18.725], [1.523, 9.671, 18.738], [-4.689, 6.486, 18.697], [-2.924, 8.982, 18.739], [1.991, 7.422, 20.875], [-4.251, 4.277, 20.935], [-2.477, 6.78, 20.924], [4.662, 5.529, 20.93], [-1.581, 2.387, 20.936], [0.194, 4.889, 20.927], [-0.69, 9.309, 20.99], [-6.922, 6.167, 20.935], [2.878, 2.994, 20.923], [4.223, 7.759, 23.125], [-2.043, 4.58, 23.166], [-0.222, 7.068, 23.123], [6.888, 5.88, 23.137], [0.652, 2.702, 23.144], [2.425, 5.22, 23.083], [1.574, 9.652, 23.126], [-4.698, 6.509, 23.169], [-2.952, 8.994, 23.135]]}, "structure_relaxed_in_r2scan": {"lattice_angstrom": [[8.027, 5.676, 0.0], [-8.027, 5.676, 0.0], [3.347, -1.705, 41.787]], "species": ["In", "In", "In", "In", "In", "In", "In", "In", "In", "Mg", "Mg", "Mg", "Mg", "Mg", "Ge", "Mg", "Mg", "Mg", "Ge", "Ge", "Ge", "Ge", "Ge", "Ge", "Ge", "Ge", "Ge", "Ge", "Ge", "Ge", "Ge", "Ge", "Ge", "Ge", "Ge", "Ge", "Ge", "Ge", "Ge", "Ge", "Ge", "Ge", "Ge", "Ge", "Ge", "Ge", "Ge", "Ge", "Ge", "Ge", "Ge", "Ge", "Ge", "Ge", "Ge", "Ge", "Ge", "Ge", "Ge", "Ge", "Ge", "Ge", "Ge", "Ge", "Ge", "Ge", "Ge", "Ge", "Ge", "Ge", "Ge", "Ge", "Ge", "Ge", "Ge", "Ge", "Ge", "Ge", "Ge", "Ge", "Ge", "Ge", "Ge", "Ge", "Ge", "Ge", "Ge", "Ge", "Ge", "Ge", "Ge", "Ge", "Ge", "Ge", "Ge", "Ge", "Ge", "Ge", "Ge", "Ge", "Ge", "Ge", "Ge", "Ge", "Ge", "Ge", "Ge", "Ge", "Ge", "Ge", "Ge", "Ge", "Ge", "Ge", "Ge", "Ge", "Ge", "Ge", "Ge", "Ge", "Ge", "Ge", "Mg", "Mg", "Mg", "Ge", "Mg", "Mg", "Mg", "Mg", "Mg", "In", "In", "In", "In", "In", "In", "In", "In", "In", "Mg", "Mg", "Mg", "Mg", "Mg", "Mg", "Mg", "Mg", "Mg", "In", "In", "In", "In", "In", "In", "In", "In", "In", "Mg", "Mg", "Mg", "Mg", "Mg", "Mg", "Mg", "Mg", "Mg"], "cartesian_positions_angstrom": [[-1.308, 9.135, -16.705], [1.26, 7.249, -16.647], [4.008, 5.333, -16.669], [2.236, 2.841, -16.558], [-2.246, 2.269, -16.567], [-4.946, 4.097, -16.514], [-3.13, 6.554, -16.484], [-0.492, 4.823, -16.471], [0.376, 0.402, -16.398], [0.711, 9.315, -14.558], [-3.253, 8.73, -14.521], [0.187, 2.86, -14.361], [4.013, 8.194, -14.115], [-5.35, 6.266, -14.086], [3.976, 5.575, -13.944], [6.585, 6.075, -13.814], [1.395, 6.232, -13.773], [-1.972, 5.881, -13.674], [-1.887, 2.847, -12.242], [-4.023, 4.489, -12.2], [1.98, 2.638, -12.18], [1.951, 8.55, -12.156], [-1.922, 8.293, -12.123], [0.095, 4.448, -12.092], [-0.11, 10.029, -12.083], [4.005, 4.054, -11.956], [-1.988, 1.487, -10.113], [2.016, 7.145, -10.08], [-6.041, 7.068, -10.049], [4.031, 5.703, -10.082], [-4.019, 5.648, -10.015], [7.996, 5.678, -10.016], [-2.01, 7.058, -10.006], [0.031, 5.692, -9.975], [2.02, 2.827, -8.042], [-2.009, 2.833, -8.042], [2.012, 8.514, -8.031], [-2.015, 8.515, -8.026], [4.015, 4.28, -8.048], [-0.008, 9.924, -8.023], [-4.013, 4.245, -8.012], [0.014, 4.236, -8.009], [2.007, 7.095, -6.02], [-2.007, 7.095, -6.02], [6.02, 7.095, -6.02], [-6.02, 7.095, -6.02], [-4.013, 5.676, -6.02], [0.0, 0.0, -6.02], [0.0, 5.676, -6.02], [4.013, 5.676, -6.02], [-4.013, 4.257, -4.013], [0.0, 9.932, -4.013], [0.0, 4.257, -4.013], [4.013, 4.257, -4.013], [-2.007, 8.514, -4.013], [2.007, 2.838, -4.013], [2.007, 8.514, -4.013], [-2.007, 2.838, -4.013], [-2.007, 7.095, -2.007], [-6.02, 7.095, -2.007], [2.007, 7.095, -2.007], [6.02, 7.095, -2.007], [-8.027, 5.676, -2.007], [4.013, 5.676, -2.007], [-4.013, 5.676, -2.007], [0.0, 5.676, -2.007], [0.0, 9.932, 0.0], [4.013, 4.257, 0.0], [-4.013, 4.257, 0.0], [0.0, 4.257, 0.0], [2.007, 2.838, 0.0], [-2.007, 2.838, 0.0], [-2.007, 8.514, 0.0], [2.007, 8.514, 0.0], [-6.02, 7.095, 2.007], [6.02, 7.095, 2.007], [-2.007, 7.095, 2.007], [2.007, 7.095, 2.007], [4.013, 5.676, 2.007], [0.0, 5.676, 2.007], [-8.027, 5.676, 2.007], [-4.013, 5.676, 2.007], [4.013, 4.257, 4.013], [0.0, 4.257, 4.013], [0.0, 9.932, 4.013], [-4.013, 4.257, 4.013], [-2.007, 2.838, 4.013], [2.007, 8.514, 4.013], [2.007, 2.838, 4.013], [-2.007, 8.514, 4.013], [6.02, 7.095, 6.02], [2.007, 7.095, 6.02], [-6.02, 7.095, 6.02], [-2.007, 7.095, 6.02], [0.0, 5.676, 6.02], [-4.013, 5.676, 6.02], [4.013, 5.676, 6.02], [0.0, 0.0, 6.02], [-2.022, 2.858, 8.011], [2.006, 2.85, 8.014], [-1.999, 8.521, 8.025], [0.008, 9.931, 8.027], [4.008, 4.257, 8.033], [2.005, 8.49, 8.05], [-4.028, 4.268, 8.044], [0.002, 4.262, 8.044], [5.986, 7.078, 9.978], [0.002, 0.038, 10.006], [2.012, 1.448, 10.018], [-1.978, 7.094, 10.024], [-3.992, 5.703, 10.052], [1.986, 7.069, 10.087], [4.0, 5.626, 10.083], [-0.02, 5.607, 10.117], [2.011, 8.714, 11.965], [-2.104, 2.643, 12.097], [-1.901, 8.419, 12.093], [-0.087, 10.152, 12.121], [4.064, 4.223, 12.161], [-3.989, 4.453, 12.182], [2.016, 2.605, 12.206], [-0.125, 4.246, 12.248], [-0.045, 1.214, 13.674], [4.612, 6.538, 13.783], [-0.58, 6.691, 13.826], [2.031, 7.2, 13.96], [-4.71, 6.489, 14.095], [1.992, 4.579, 14.126], [-2.218, 4.232, 14.374], [1.198, 9.708, 14.537], [-2.749, 9.12, 14.571], [-2.42, 6.689, 16.413], [-1.558, 2.271, 16.492], [-6.945, 6.217, 16.499], [2.9, 2.997, 16.532], [0.202, 4.822, 16.583], [-4.284, 4.254, 16.57], [1.97, 7.434, 16.69], [4.719, 5.518, 16.666], [-0.738, 9.309, 16.729], [4.255, 7.733, 18.735], [-2.021, 4.558, 18.72], [-0.274, 7.099, 18.764], [6.894, 5.846, 18.808], [0.654, 2.673, 18.745], [2.461, 5.188, 18.726], [1.514, 9.678, 18.751], [-4.686, 6.486, 18.714], [-2.914, 8.964, 18.77], [2.007, 7.433, 20.839], [-4.278, 4.295, 20.879], [-2.448, 6.768, 20.94], [4.666, 5.531, 20.909], [-1.596, 2.398, 20.927], [0.217, 4.885, 20.887], [-0.703, 9.303, 20.983], [-6.945, 6.179, 20.933], [2.896, 2.99, 20.89], [4.216, 7.776, 23.048], [-2.044, 4.579, 23.102], [-0.212, 7.061, 23.066], [6.866, 5.876, 23.092], [0.643, 2.717, 23.07], [2.433, 5.218, 23.007], [1.576, 9.64, 23.054], [-4.708, 6.509, 23.096], [-2.957, 9.008, 23.08]]}}, {"contact_face": "(001)", "contact_strains_percent": [2.0, -3.9], "area_angstrom2": 91.1, "formula": "Ge106In27Mg35", "electron_barrier_eV": 0.54, "hole_barrier_eV": 0.11, "interface_energy_J_per_m2": 0.41, "rough_electron_barriers_at_the_semiconductors_upper_and_lower_faces_from_the_field_in_its_middle_eV": [0.62, 0.46], "k_mesh": [4, 2, 1], "largest_force_eV_per_angstrom": 0.025, "relaxation_settled": true, "thickest_mixed_layer_angstrom": 0.5, "contact_atoms": 62, "contact_atoms_over_3.6_angstrom_from_the_semiconductors": 43, "structure_from_the_learned_potential": {"lattice_angstrom": [[4.013, 5.676, 0.0], [-12.04, 5.676, 0.0], [5.277, -1.863, 42.007]], "species": ["In", "In", "In", "In", "In", "In", "In", "In", "In", "Mg", "Mg", "Mg", "Mg", "Mg", "Mg", "Ge", "Mg", "Mg", "Mg", "Ge", "Ge", "Ge", "Ge", "Ge", "Ge", "Ge", "Ge", "Ge", "Ge", "Ge", "Ge", "Ge", "Ge", "Ge", "Ge", "Ge", "Ge", "Ge", "Ge", "Ge", "Ge", "Ge", "Ge", "Ge", "Ge", "Ge", "Ge", "Ge", "Ge", "Ge", "Ge", "Ge", "Ge", "Ge", "Ge", "Ge", "Ge", "Ge", "Ge", "Ge", "Ge", "Ge", "Ge", "Ge", "Ge", "Ge", "Ge", "Ge", "Ge", "Ge", "Ge", "Ge", "Ge", "Ge", "Ge", "Ge", "Ge", "Ge", "Ge", "Ge", "Ge", "Ge", "Ge", "Ge", "Ge", "Ge", "Ge", "Ge", "Ge", "Ge", "Ge", "Ge", "Ge", "Ge", "Ge", "Ge", "Ge", "Ge", "Ge", "Ge", "Ge", "Ge", "Ge", "Ge", "Ge", "Ge", "Ge", "Ge", "Ge", "Ge", "Ge", "Ge", "Ge", "Ge", "Ge", "Ge", "Ge", "Ge", "Ge", "Ge", "Ge", "Ge", "Ge", "Mg", "Mg", "Ge", "Mg", "Mg", "Mg", "Mg", "Mg", "Mg", "In", "In", "In", "In", "In", "In", "In", "In", "In", "Mg", "Mg", "Mg", "Mg", "Mg", "Mg", "Mg", "Mg", "Mg", "In", "In", "In", "In", "In", "In", "In", "In", "In", "Mg", "Mg", "Mg", "Mg", "Mg", "Mg", "Mg", "Mg", "Mg"], "cartesian_positions_angstrom": [[-3.402, 2.821, -16.935], [0.181, 5.368, -16.859], [3.31, 4.651, -16.718], [-0.245, 1.925, -16.735], [-9.127, 7.121, -16.63], [-5.645, 9.841, -16.608], [-6.031, 6.646, -16.598], [-6.416, 3.6, -16.587], [-2.971, 6.09, -16.538], [-1.627, 3.624, -14.844], [1.451, 3.297, -14.74], [-7.464, 8.555, -14.552], [-4.24, 8.442, -14.432], [-4.543, 2.516, -14.321], [2.755, 6.246, -14.013], [0.056, 5.582, -14.023], [-9.787, 5.949, -13.829], [-6.02, 5.71, -13.768], [-2.613, 6.118, -13.53], [-8.012, 10.113, -12.229], [-5.995, 8.479, -12.216], [-2.007, 2.687, -12.216], [-9.906, 8.373, -12.166], [-8.057, 4.504, -12.159], [-4.043, 4.289, -12.147], [-2.174, 8.488, -12.136], [0.044, 4.114, -11.981], [-6.014, 7.137, -10.094], [-2.006, 1.408, -10.088], [-8.002, 11.347, -10.077], [-2.029, 7.09, -10.066], [-4.04, 5.64, -10.044], [-10.01, 7.117, -10.036], [0.002, 5.662, -10.05], [-8.017, 5.697, -10.01], [-2.007, 2.823, -8.053], [-6.015, 8.515, -8.041], [-2.01, 8.493, -8.034], [-8.018, 9.947, -8.042], [2.008, 2.857, -8.025], [-8.016, 4.252, -8.022], [-0.009, 4.264, -8.026], [-4.02, 4.24, -8.019], [-6.02, 7.095, -6.02], [-2.007, 7.095, -6.02], [-10.033, 7.095, -6.02], [-2.007, 1.419, -6.02], [-8.027, 5.676, -6.02], [-4.013, 5.676, -6.02], [0.0, 0.0, -6.02], [0.0, 5.676, -6.02], [-8.027, 4.257, -4.013], [-4.013, 4.257, -4.013], [-8.027, 9.932, -4.013], [0.0, 4.257, -4.013], [-6.02, 8.514, -4.013], [-6.02, 2.838, -4.013], [2.007, 2.838, -4.013], [-2.007, 2.838, -4.013], [-6.02, 7.095, -2.007], [-2.007, 7.095, -2.007], [-10.033, 7.095, -2.007], [-2.007, 1.419, -2.007], [-8.027, 5.676, -2.007], [-4.013, 5.676, -2.007], [0.0, 0.0, -2.007], [0.0, 5.676, -2.007], [-8.027, 4.257, 0.0], [-4.013, 4.257, 0.0], [-8.027, 9.932, 0.0], [0.0, 4.257, 0.0], [-6.02, 8.514, 0.0], [-6.02, 2.838, 0.0], [2.007, 2.838, 0.0], [-2.007, 2.838, 0.0], [-6.02, 7.095, 2.007], [-2.007, 7.095, 2.007], [-10.033, 7.095, 2.007], [-2.007, 1.419, 2.007], [-8.027, 5.676, 2.007], [-4.013, 5.676, 2.007], [0.0, 0.0, 2.007], [0.0, 5.676, 2.007], [-8.027, 4.257, 4.013], [-4.013, 4.257, 4.013], [-8.027, 9.932, 4.013], [0.0, 4.257, 4.013], [-6.02, 8.514, 4.013], [-6.02, 2.838, 4.013], [2.007, 2.838, 4.013], [-2.007, 2.838, 4.013], [-6.02, 7.095, 6.02], [-2.007, 7.095, 6.02], [-10.033, 7.095, 6.02], [-2.007, 1.419, 6.02], [-8.027, 5.676, 6.02], [-4.013, 5.676, 6.02], [0.0, 0.0, 6.02], [0.0, 5.676, 6.02], [-8.012, 9.916, 8.012], [-2.012, 2.863, 8.015], [-4.03, 4.273, 8.03], [0.011, 4.263, 8.034], [-2.019, 8.514, 8.033], [-10.025, 8.506, 8.039], [-8.04, 4.261, 8.05], [-6.018, 8.481, 8.054], [-8.015, 11.363, 9.988], [-1.98, 1.43, 10.009], [-4.02, 5.67, 10.054], [0.017, 5.675, 10.054], [-2.016, 7.094, 10.047], [-10.018, 7.109, 10.076], [-6.054, 7.085, 10.1], [-8.04, 5.622, 10.117], [-4.009, 4.086, 11.955], [-8.083, 10.14, 12.107], [-1.891, 2.703, 12.12], [-6.164, 8.48, 12.146], [-10.017, 8.468, 12.161], [-2.023, 8.311, 12.187], [0.018, 4.427, 12.195], [-8.095, 4.291, 12.224], [2.241, 5.918, 13.74], [-10.122, 5.416, 13.827], [-3.766, 5.594, 13.93], [-1.188, 6.359, 13.956], [-8.195, 8.03, 14.237], [-6.276, 4.469, 14.284], [-5.097, 7.742, 14.451], [0.534, 2.82, 14.469], [-2.667, 3.247, 14.66], [2.373, 4.139, 16.458], [-10.101, 6.657, 16.533], [-6.574, 9.297, 16.538], [-1.194, 1.455, 16.555], [-7.076, 6.145, 16.584], [-4.445, 2.049, 16.607], [-0.732, 4.686, 16.615], [-3.965, 5.301, 16.692], [-3.39, 8.622, 16.659], [-8.352, 7.944, 18.726], [-8.8, 4.771, 18.763], [-5.248, 7.314, 18.727], [0.576, 2.829, 18.7], [-7.915, 11.042, 18.743], [-2.565, 3.398, 18.7], [1.009, 5.962, 18.779], [-5.703, 4.09, 18.822], [-2.128, 6.592, 18.793], [-6.578, 9.147, 20.968], [-7.01, 6.008, 20.927], [-3.458, 8.47, 20.98], [2.324, 4.106, 20.946], [-10.155, 6.639, 20.902], [-0.782, 4.724, 20.977], [-1.224, 1.594, 20.955], [-3.891, 5.341, 20.951], [-4.329, 2.181, 20.984], [-8.366, 7.883, 23.117], [-8.785, 4.727, 23.053], [-5.244, 7.18, 23.196], [0.573, 2.917, 23.16], [-7.998, 11.074, 23.121], [-2.539, 3.475, 23.192], [1.004, 6.06, 23.251], [-5.659, 4.059, 23.118], [-2.114, 6.602, 23.207]]}, "structure_relaxed_in_r2scan": {"lattice_angstrom": [[4.013, 5.676, 0.0], [-12.04, 5.676, 0.0], [5.232, -1.837, 42.061]], "species": ["In", "In", "In", "In", "In", "In", "In", "In", "In", "Mg", "Mg", "Mg", "Mg", "Mg", "Mg", "Ge", "Mg", "Mg", "Mg", "Ge", "Ge", "Ge", "Ge", "Ge", "Ge", "Ge", "Ge", "Ge", "Ge", "Ge", "Ge", "Ge", "Ge", "Ge", "Ge", "Ge", "Ge", "Ge", "Ge", "Ge", "Ge", "Ge", "Ge", "Ge", "Ge", "Ge", "Ge", "Ge", "Ge", "Ge", "Ge", "Ge", "Ge", "Ge", "Ge", "Ge", "Ge", "Ge", "Ge", "Ge", "Ge", "Ge", "Ge", "Ge", "Ge", "Ge", "Ge", "Ge", "Ge", "Ge", "Ge", "Ge", "Ge", "Ge", "Ge", "Ge", "Ge", "Ge", "Ge", "Ge", "Ge", "Ge", "Ge", "Ge", "Ge", "Ge", "Ge", "Ge", "Ge", "Ge", "Ge", "Ge", "Ge", "Ge", "Ge", "Ge", "Ge", "Ge", "Ge", "Ge", "Ge", "Ge", "Ge", "Ge", "Ge", "Ge", "Ge", "Ge", "Ge", "Ge", "Ge", "Ge", "Ge", "Ge", "Ge", "Ge", "Ge", "Ge", "Ge", "Ge", "Ge", "Ge", "Ge", "Mg", "Mg", "Ge", "Mg", "Mg", "Mg", "Mg", "Mg", "Mg", "In", "In", "In", "In", "In", "In", "In", "In", "In", "Mg", "Mg", "Mg", "Mg", "Mg", "Mg", "Mg", "Mg", "Mg", "In", "In", "In", "In", "In", "In", "In", "In", "In", "Mg", "Mg", "Mg", "Mg", "Mg", "Mg", "Mg", "Mg", "Mg"], "cartesian_positions_angstrom": [[-3.388, 2.83, -16.941], [0.18, 5.328, -16.829], [3.306, 4.627, -16.698], [-0.2, 1.877, -16.683], [-9.095, 7.099, -16.6], [-5.634, 9.834, -16.584], [-6.03, 6.636, -16.588], [-6.39, 3.581, -16.602], [-3.012, 6.075, -16.552], [-1.618, 3.602, -14.822], [1.461, 3.28, -14.7], [-7.438, 8.56, -14.544], [-4.231, 8.451, -14.429], [-4.529, 2.522, -14.305], [2.761, 6.243, -13.988], [0.057, 5.592, -13.993], [-9.782, 5.939, -13.837], [-5.988, 5.694, -13.783], [-2.618, 6.119, -13.526], [-8.031, 10.092, -12.192], [-5.996, 8.488, -12.187], [-2.01, 2.701, -12.175], [-9.942, 8.358, -12.133], [-8.056, 4.498, -12.133], [-4.045, 4.275, -12.107], [-2.174, 8.49, -12.116], [0.032, 4.11, -11.954], [-6.022, 7.139, -10.061], [-2.009, 1.407, -10.069], [-8.014, 11.34, -10.045], [-2.035, 7.089, -10.047], [-4.047, 5.653, -10.023], [-10.026, 7.095, -10.005], [-0.003, 5.668, -10.044], [-8.017, 5.702, -9.991], [-2.008, 2.824, -8.046], [-6.017, 8.522, -8.027], [-2.009, 8.497, -8.025], [-8.026, 9.94, -8.026], [2.002, 2.856, -8.019], [-8.016, 4.252, -8.015], [-0.013, 4.266, -8.024], [-4.019, 4.241, -8.015], [-6.02, 7.095, -6.02], [-2.007, 7.095, -6.02], [-10.033, 7.095, -6.02], [-2.007, 1.419, -6.02], [-8.027, 5.676, -6.02], [-4.013, 5.676, -6.02], [0.0, 0.0, -6.02], [0.0, 5.676, -6.02], [-8.027, 4.257, -4.013], [-4.013, 4.257, -4.013], [-8.027, 9.932, -4.013], [0.0, 4.257, -4.013], [-6.02, 8.514, -4.013], [-6.02, 2.838, -4.013], [2.007, 2.838, -4.013], [-2.007, 2.838, -4.013], [-6.02, 7.095, -2.007], [-2.007, 7.095, -2.007], [-10.033, 7.095, -2.007], [-2.007, 1.419, -2.007], [-8.027, 5.676, -2.007], [-4.013, 5.676, -2.007], [0.0, 0.0, -2.007], [0.0, 5.676, -2.007], [-8.027, 4.257, 0.0], [-4.013, 4.257, 0.0], [-8.027, 9.932, 0.0], [0.0, 4.257, 0.0], [-6.02, 8.514, 0.0], [-6.02, 2.838, 0.0], [2.007, 2.838, 0.0], [-2.007, 2.838, 0.0], [-6.02, 7.095, 2.007], [-2.007, 7.095, 2.007], [-10.033, 7.095, 2.007], [-2.007, 1.419, 2.007], [-8.027, 5.676, 2.007], [-4.013, 5.676, 2.007], [0.0, 0.0, 2.007], [0.0, 5.676, 2.007], [-8.027, 4.257, 4.013], [-4.013, 4.257, 4.013], [-8.027, 9.932, 4.013], [0.0, 4.257, 4.013], [-6.02, 8.514, 4.013], [-6.02, 2.838, 4.013], [2.007, 2.838, 4.013], [-2.007, 2.838, 4.013], [-6.02, 7.095, 6.02], [-2.007, 7.095, 6.02], [-10.033, 7.095, 6.02], [-2.007, 1.419, 6.02], [-8.027, 5.676, 6.02], [-4.013, 5.676, 6.02], [0.0, 0.0, 6.02], [0.0, 5.676, 6.02], [-8.009, 9.916, 8.004], [-2.017, 2.864, 8.007], [-4.032, 4.274, 8.026], [0.007, 4.254, 8.022], [-2.014, 8.517, 8.02], [-10.023, 8.512, 8.026], [-8.037, 4.255, 8.042], [-6.015, 8.485, 8.043], [-8.011, 11.367, 9.967], [-1.986, 1.412, 9.973], [-4.013, 5.68, 10.046], [0.011, 5.676, 10.023], [-2.009, 7.098, 10.02], [-10.02, 7.111, 10.045], [-6.054, 7.081, 10.077], [-8.04, 5.629, 10.088], [-4.009, 4.08, 11.919], [-8.067, 10.146, 12.089], [-1.915, 2.687, 12.087], [-6.158, 8.475, 12.128], [-10.013, 8.492, 12.126], [-2.01, 8.328, 12.132], [-0.0, 4.424, 12.175], [-8.075, 4.278, 12.186], [2.213, 5.903, 13.721], [-10.081, 5.365, 13.821], [-3.784, 5.599, 13.897], [-1.227, 6.386, 13.921], [-8.201, 8.005, 14.218], [-6.291, 4.482, 14.26], [-5.099, 7.735, 14.448], [0.559, 2.818, 14.444], [-2.671, 3.255, 14.612], [2.368, 4.141, 16.438], [-10.092, 6.65, 16.493], [-6.588, 9.292, 16.533], [-1.184, 1.456, 16.528], [-7.077, 6.135, 16.571], [-4.422, 2.032, 16.606], [-0.734, 4.677, 16.61], [-3.97, 5.296, 16.671], [-3.389, 8.619, 16.656], [-8.353, 7.94, 18.703], [-8.794, 4.78, 18.724], [-5.24, 7.313, 18.703], [0.586, 2.808, 18.684], [-7.915, 11.042, 18.71], [-2.568, 3.389, 18.703], [1.01, 5.946, 18.763], [-5.702, 4.098, 18.816], [-2.132, 6.587, 18.788], [-6.569, 9.154, 20.955], [-7.03, 6.017, 20.928], [-3.456, 8.486, 21.042], [2.328, 4.11, 20.94], [-10.158, 6.635, 20.889], [-0.801, 4.738, 20.992], [-1.206, 1.581, 20.964], [-3.906, 5.362, 21.029], [-4.326, 2.181, 21.029], [-8.385, 7.896, 23.153], [-8.799, 4.734, 23.134], [-5.272, 7.172, 23.262], [0.555, 2.934, 23.196], [-8.014, 11.076, 23.176], [-2.552, 3.481, 23.259], [0.978, 6.071, 23.305], [-5.676, 4.051, 23.205], [-2.132, 6.606, 23.283]]}}, {"contact_face": "(101)", "contact_strains_percent": [4.3, -0.1], "area_angstrom2": 91.1, "formula": "Ge104In28Mg31", "electron_barrier_eV": 0.7, "hole_barrier_eV": -0.04, "interface_energy_J_per_m2": 0.53, "k_mesh": [6, 2, 1], "largest_force_eV_per_angstrom": 0.046, "relaxation_settled": true, "thickest_mixed_layer_angstrom": 0.0, "contact_atoms": 59, "contact_atoms_over_3.6_angstrom_from_the_semiconductors": 40, "structure_from_the_learned_potential": {"lattice_angstrom": [[0.0, 5.676, 0.0], [-16.053, 0.0, 0.0], [1.193, -0.873, 41.364]], "species": ["Mg", "Mg", "Mg", "In", "In", "In", "In", "Mg", "Mg", "In", "Mg", "Mg", "Mg", "In", "In", "In", "In", "Mg", "Mg", "Mg", "Ge", "Ge", "Ge", "Ge", "Ge", "Ge", "Ge", "Ge", "Ge", "Ge", "Ge", "Ge", "Ge", "Ge", "Ge", "Ge", "Ge", "Ge", "Ge", "Ge", "Ge", "Ge", "Ge", "Ge", "Ge", "Ge", "Ge", "Ge", "Ge", "Ge", "Ge", "Ge", "Ge", "Ge", "Ge", "Ge", "Ge", "Ge", "Ge", "Ge", "Ge", "Ge", "Ge", "Ge", "Ge", "Ge", "Ge", "Ge", "Ge", "Ge", "Ge", "Ge", "Ge", "Ge", "Ge", "Ge", "Ge", "Ge", "Ge", "Ge", "Ge", "Ge", "Ge", "Ge", "Ge", "Ge", "Ge", "Ge", "Ge", "Ge", "Ge", "Ge", "Ge", "Ge", "Ge", "Ge", "Ge", "Ge", "Ge", "Ge", "Ge", "Ge", "Ge", "Ge", "Ge", "Ge", "Ge", "Ge", "Ge", "Ge", "Ge", "Ge", "Ge", "Ge", "Ge", "Ge", "Ge", "Ge", "Ge", "Ge", "Ge", "Ge", "Ge", "Ge", "Mg", "Mg", "In", "In", "In", "In", "Mg", "Mg", "Mg", "In", "In", "In", "In", "In", "Mg", "Mg", "Mg", "Mg", "Mg", "In", "In", "In", "In", "In", "Mg", "Mg", "Mg", "Mg", "Mg", "In", "In", "In", "In", "In", "Mg", "Mg", "Mg", "Mg", "Mg"], "cartesian_positions_angstrom": [[-3.244, 0.931, -17.026], [-12.808, 0.949, -17.015], [-0.0, 1.021, -16.993], [-11.223, 3.722, -16.902], [-4.827, 3.707, -16.916], [-14.462, 3.751, -16.911], [-1.595, 3.741, -16.919], [-9.561, 0.834, -16.926], [-6.482, 0.827, -16.929], [-8.021, 3.596, -16.744], [-16.057, 4.929, -14.559], [-12.885, 4.729, -14.549], [-3.17, 4.715, -14.557], [-4.944, 1.632, -14.494], [-11.099, 1.63, -14.49], [-1.755, 1.727, -14.451], [-14.31, 1.731, -14.449], [-9.714, 4.608, -14.394], [-6.329, 4.606, -14.397], [-8.022, 1.654, -14.038], [-8.022, 4.397, -12.202], [-10.016, 2.759, -12.124], [-6.03, 2.757, -12.126], [-4.077, 4.316, -12.11], [-11.971, 4.315, -12.108], [-1.994, 2.884, -12.03], [-14.052, 2.884, -12.028], [0.003, 4.339, -12.028], [-4.025, 5.675, -10.061], [-12.026, 5.675, -10.061], [-8.024, 5.659, -10.058], [-2.018, 1.419, -10.052], [-14.032, 1.419, -10.05], [-6.032, 1.418, -10.041], [-10.017, 1.417, -10.04], [0.002, 0.024, -10.02], [-2.011, 2.832, -8.037], [-14.038, 2.832, -8.036], [-12.035, 4.265, -8.038], [-6.02, 2.839, -8.03], [-10.03, 2.839, -8.03], [-4.014, 4.265, -8.039], [-8.025, 4.258, -8.033], [0.002, 4.258, -8.029], [-14.047, 1.419, -6.02], [-10.033, 1.419, -6.02], [-6.02, 1.419, -6.02], [-2.007, 1.419, -6.02], [-12.04, 0.0, -6.02], [-8.027, 0.0, -6.02], [-4.013, 0.0, -6.02], [0.0, 0.0, -6.02], [-12.04, 4.257, -4.013], [-8.027, 4.257, -4.013], [-4.013, 4.257, -4.013], [0.0, 4.257, -4.013], [-10.033, 2.838, -4.013], [-6.02, 2.838, -4.013], [-2.007, 2.838, -4.013], [-14.047, 2.838, -4.013], [-10.033, 1.419, -2.007], [-6.02, 1.419, -2.007], [-2.007, 1.419, -2.007], [-14.047, 1.419, -2.007], [-8.027, 0.0, -2.007], [-4.013, 0.0, -2.007], [0.0, 0.0, -2.007], [-12.04, 0.0, -2.007], [-8.027, 4.257, 0.0], [-4.013, 4.257, 0.0], [0.0, 4.257, 0.0], [-12.04, 4.257, 0.0], [-6.02, 2.838, 0.0], [-2.007, 2.838, 0.0], [-14.047, 2.838, 0.0], [-10.033, 2.838, 0.0], [-6.02, 1.419, 2.007], [-2.007, 1.419, 2.007], [-14.047, 1.419, 2.007], [-10.033, 1.419, 2.007], [-4.013, 0.0, 2.007], [0.0, 0.0, 2.007], [-12.04, 0.0, 2.007], [-8.027, 0.0, 2.007], [-4.013, 4.257, 4.013], [0.0, 4.257, 4.013], [-12.04, 4.257, 4.013], [-8.027, 4.257, 4.013], [-2.007, 2.838, 4.013], [-14.047, 2.838, 4.013], [-10.033, 2.838, 4.013], [-6.02, 2.838, 4.013], [-2.007, 1.419, 6.02], [-14.047, 1.419, 6.02], [-10.033, 1.419, 6.02], [-6.02, 1.419, 6.02], [0.0, 0.0, 6.02], [-12.04, 0.0, 6.02], [-8.027, 0.0, 6.02], [-4.013, 0.0, 6.02], [-4.017, 4.251, 8.025], [-16.052, 4.251, 8.024], [-2.009, 2.828, 8.022], [-14.037, 2.841, 8.028], [-6.032, 2.841, 8.028], [-12.026, 4.272, 8.05], [-8.042, 4.271, 8.05], [-10.035, 2.83, 8.053], [-2.011, 1.388, 10.01], [-14.056, 1.405, 10.021], [-6.018, 1.406, 10.022], [-16.054, 5.663, 10.03], [-4.022, 5.662, 10.031], [-12.03, 0.035, 10.064], [-8.043, 0.032, 10.064], [-10.035, 1.486, 10.133], [-0.014, 4.183, 11.995], [-4.01, 4.182, 11.998], [-2.013, 2.748, 12.015], [-14.011, 2.748, 12.045], [-6.067, 2.746, 12.05], [-12.104, 4.319, 12.101], [-7.967, 4.325, 12.107], [-10.033, 2.865, 12.218], [-8.407, 2.405, 14.367], [-11.646, 2.41, 14.376], [-7.076, 5.418, 14.454], [-3.869, 5.298, 14.434], [-0.135, 5.302, 14.429], [-12.98, 5.425, 14.445], [-5.22, 2.309, 14.501], [-14.829, 2.305, 14.503], [-1.999, 2.008, 14.495], [-10.026, 3.33, 16.83], [-0.409, 3.256, 16.845], [-3.594, 3.246, 16.848], [-13.212, 3.34, 16.863], [-6.845, 3.327, 16.865], [-8.481, 0.482, 16.937], [-11.574, 0.485, 16.928], [-2.009, 0.286, 16.917], [-5.278, 0.423, 16.978], [-14.786, 0.43, 16.971], [-10.026, 1.296, 19.449], [-13.217, 1.261, 19.437], [-0.41, 1.222, 19.406], [-3.613, 1.21, 19.419], [-6.843, 1.228, 19.462], [-11.626, 4.099, 19.395], [-14.849, 4.055, 19.377], [-2.009, 4.03, 19.391], [-5.218, 4.018, 19.386], [-8.433, 4.069, 19.399], [-10.012, 4.925, 21.903], [-13.253, 4.932, 21.894], [-0.405, 4.914, 21.889], [-3.64, 4.892, 21.886], [-6.82, 4.869, 21.904], [-11.637, 2.133, 21.937], [-14.857, 2.117, 21.909], [-2.018, 2.096, 21.918], [-5.236, 2.066, 21.968], [-8.413, 2.09, 21.986]]}, "structure_relaxed_in_r2scan": {"lattice_angstrom": [[0.0, 5.676, 0.0], [-16.053, 0.0, 0.0], [1.183, -0.786, 41.524]], "species": ["Mg", "Mg", "Mg", "In", "In", "In", "In", "Mg", "Mg", "In", "Mg", "Mg", "Mg", "In", "In", "In", "In", "Mg", "Mg", "Mg", "Ge", "Ge", "Ge", "Ge", "Ge", "Ge", "Ge", "Ge", "Ge", "Ge", "Ge", "Ge", "Ge", "Ge", "Ge", "Ge", "Ge", "Ge", "Ge", "Ge", "Ge", "Ge", "Ge", "Ge", "Ge", "Ge", "Ge", "Ge", "Ge", "Ge", "Ge", "Ge", "Ge", "Ge", "Ge", "Ge", "Ge", "Ge", "Ge", "Ge", "Ge", "Ge", "Ge", "Ge", "Ge", "Ge", "Ge", "Ge", "Ge", "Ge", "Ge", "Ge", "Ge", "Ge", "Ge", "Ge", "Ge", "Ge", "Ge", "Ge", "Ge", "Ge", "Ge", "Ge", "Ge", "Ge", "Ge", "Ge", "Ge", "Ge", "Ge", "Ge", "Ge", "Ge", "Ge", "Ge", "Ge", "Ge", "Ge", "Ge", "Ge", "Ge", "Ge", "Ge", "Ge", "Ge", "Ge", "Ge", "Ge", "Ge", "Ge", "Ge", "Ge", "Ge", "Ge", "Ge", "Ge", "Ge", "Ge", "Ge", "Ge", "Ge", "Ge", "Ge", "Mg", "Mg", "In", "In", "In", "In", "Mg", "Mg", "Mg", "In", "In", "In", "In", "In", "Mg", "Mg", "Mg", "Mg", "Mg", "In", "In", "In", "In", "In", "Mg", "Mg", "Mg", "Mg", "Mg", "In", "In", "In", "In", "In", "Mg", "Mg", "Mg", "Mg", "Mg"], "cartesian_positions_angstrom": [[-3.239, 0.906, -17.025], [-12.796, 0.929, -17.035], [0.007, 1.026, -17.01], [-11.253, 3.72, -16.915], [-4.794, 3.696, -16.936], [-14.461, 3.749, -16.947], [-1.581, 3.724, -16.942], [-9.565, 0.806, -16.946], [-6.462, 0.801, -16.941], [-8.031, 3.579, -16.756], [-16.069, 4.945, -14.557], [-12.87, 4.723, -14.536], [-3.188, 4.693, -14.538], [-4.973, 1.6, -14.445], [-11.048, 1.581, -14.432], [-1.805, 1.713, -14.412], [-14.265, 1.729, -14.428], [-9.69, 4.582, -14.365], [-6.34, 4.581, -14.364], [-8.012, 1.62, -14.004], [-8.024, 4.371, -12.156], [-10.056, 2.784, -12.084], [-6.003, 2.772, -12.085], [-4.07, 4.339, -12.079], [-11.991, 4.346, -12.08], [-1.999, 2.901, -12.005], [-14.056, 2.901, -12.01], [0.0, 4.352, -12.029], [-4.017, 5.679, -10.037], [-12.041, 5.684, -10.037], [-8.028, 5.649, -10.03], [-2.018, 1.428, -10.036], [-14.041, 1.429, -10.036], [-6.033, 1.403, -10.022], [-10.022, 1.404, -10.025], [-0.002, 0.031, -10.018], [-2.011, 2.845, -8.031], [-14.045, 2.847, -8.03], [-12.037, 4.263, -8.029], [-6.022, 2.842, -8.027], [-10.032, 2.843, -8.027], [-4.017, 4.262, -8.028], [-8.027, 4.248, -8.016], [-0.001, 4.265, -8.028], [-14.047, 1.419, -6.02], [-10.033, 1.419, -6.02], [-6.02, 1.419, -6.02], [-2.007, 1.419, -6.02], [-12.04, 0.0, -6.02], [-8.027, 0.0, -6.02], [-4.013, 0.0, -6.02], [0.0, 0.0, -6.02], [-12.04, 4.257, -4.013], [-8.027, 4.257, -4.013], [-4.013, 4.257, -4.013], [0.0, 4.257, -4.013], [-10.033, 2.838, -4.013], [-6.02, 2.838, -4.013], [-2.007, 2.838, -4.013], [-14.047, 2.838, -4.013], [-10.033, 1.419, -2.007], [-6.02, 1.419, -2.007], [-2.007, 1.419, -2.007], [-14.047, 1.419, -2.007], [-8.027, 0.0, -2.007], [-4.013, 0.0, -2.007], [0.0, 0.0, -2.007], [-12.04, 0.0, -2.007], [-8.027, 4.257, 0.0], [-4.013, 4.257, 0.0], [0.0, 4.257, 0.0], [-12.04, 4.257, 0.0], [-6.02, 2.838, 0.0], [-2.007, 2.838, 0.0], [-14.047, 2.838, 0.0], [-10.033, 2.838, 0.0], [-6.02, 1.419, 2.007], [-2.007, 1.419, 2.007], [-14.047, 1.419, 2.007], [-10.033, 1.419, 2.007], [-4.013, 0.0, 2.007], [0.0, 0.0, 2.007], [-12.04, 0.0, 2.007], [-8.027, 0.0, 2.007], [-4.013, 4.257, 4.013], [0.0, 4.257, 4.013], [-12.04, 4.257, 4.013], [-8.027, 4.257, 4.013], [-2.007, 2.838, 4.013], [-14.047, 2.838, 4.013], [-10.033, 2.838, 4.013], [-6.02, 2.838, 4.013], [-2.007, 1.419, 6.02], [-14.047, 1.419, 6.02], [-10.033, 1.419, 6.02], [-6.02, 1.419, 6.02], [0.0, 0.0, 6.02], [-12.04, 0.0, 6.02], [-8.027, 0.0, 6.02], [-4.013, 0.0, 6.02], [-4.012, 4.237, 8.016], [-16.054, 4.235, 8.015], [-2.007, 2.821, 8.02], [-14.036, 2.843, 8.017], [-6.029, 2.845, 8.015], [-12.023, 4.259, 8.034], [-8.042, 4.258, 8.034], [-10.033, 2.834, 8.038], [-2.005, 1.371, 10.0], [-14.055, 1.389, 9.991], [-6.01, 1.398, 9.991], [-16.048, 5.646, 10.014], [-4.019, 5.653, 10.013], [-12.027, 0.028, 10.032], [-8.035, 0.034, 10.025], [-10.031, 1.475, 10.096], [-0.008, 4.158, 11.973], [-4.005, 4.169, 11.975], [-2.011, 2.732, 12.0], [-14.002, 2.73, 12.005], [-6.066, 2.741, 12.008], [-12.112, 4.312, 12.063], [-7.952, 4.328, 12.058], [-10.026, 2.889, 12.148], [-8.441, 2.412, 14.305], [-11.608, 2.426, 14.317], [-7.084, 5.444, 14.391], [-3.869, 5.29, 14.402], [-0.12, 5.319, 14.379], [-12.96, 5.459, 14.382], [-5.227, 2.299, 14.454], [-14.813, 2.327, 14.468], [-1.988, 1.988, 14.472], [-10.012, 3.383, 16.785], [-0.425, 3.245, 16.848], [-3.595, 3.238, 16.834], [-13.24, 3.319, 16.89], [-6.8, 3.299, 16.869], [-8.48, 0.479, 16.903], [-11.566, 0.483, 16.881], [-2.004, 0.26, 16.888], [-5.273, 0.421, 16.94], [-14.78, 0.415, 16.912], [-10.035, 1.291, 19.48], [-13.2, 1.262, 19.424], [-0.4, 1.219, 19.38], [-3.606, 1.197, 19.411], [-6.867, 1.207, 19.487], [-11.62, 4.109, 19.403], [-14.851, 4.085, 19.394], [-2.006, 4.045, 19.404], [-5.208, 4.024, 19.395], [-8.433, 4.05, 19.4], [-9.983, 4.968, 21.976], [-13.249, 4.976, 21.984], [-0.431, 4.938, 21.995], [-3.655, 4.934, 21.972], [-6.811, 4.905, 21.994], [-11.645, 2.156, 22.021], [-14.868, 2.118, 21.974], [-2.017, 2.098, 21.997], [-5.227, 2.084, 22.056], [-8.417, 2.133, 22.086]]}}, {"contact_face": "(111)", "contact_strains_percent": [4.5, -3.0], "area_angstrom2": 68.3, "formula": "Ge77In20Mg21", "electron_barrier_eV": 0.68, "hole_barrier_eV": -0.03, "interface_energy_J_per_m2": 0.54, "k_mesh": [6, 2, 1], "largest_force_eV_per_angstrom": 0.062, "relaxation_settled": true, "thickest_mixed_layer_angstrom": 1.4, "contact_atoms": 41, "contact_atoms_over_3.6_angstrom_from_the_semiconductors": 25, "structure_from_the_learned_potential": {"lattice_angstrom": [[0.0, 5.676, 0.0], [-12.04, 0.0, 0.0], [1.638, 2.092, 39.822]], "species": ["Mg", "Mg", "Mg", "In", "In", "In", "Mg", "Mg", "Mg", "In", "Ge", "Mg", "In", "Ge", "Ge", "Ge", "Ge", "Ge", "Ge", "Ge", "Ge", "Ge", "Ge", "Ge", "Ge", "Ge", "Ge", "Ge", "Ge", "Ge", "Ge", "Ge", "Ge", "Ge", "Ge", "Ge", "Ge", "Ge", "Ge", "Ge", "Ge", "Ge", "Ge", "Ge", "Ge", "Ge", "Ge", "Ge", "Ge", "Ge", "Ge", "Ge", "Ge", "Ge", "Ge", "Ge", "Ge", "Ge", "Ge", "Ge", "Ge", "Ge", "Ge", "Ge", "Ge", "Ge", "Ge", "Ge", "Ge", "Ge", "Ge", "Ge", "Ge", "Ge", "Ge", "Ge", "Ge", "Ge", "Ge", "Ge", "Ge", "Ge", "Ge", "Ge", "Ge", "Ge", "Ge", "Ge", "Ge", "Mg", "Mg", "In", "Mg", "In", "In", "Mg", "Mg", "In", "In", "In", "Mg", "Mg", "Mg", "In", "In", "In", "Mg", "Mg", "Mg", "In", "In", "In", "Mg", "Mg", "Mg", "In", "In", "In"], "cartesian_positions_angstrom": [[-3.252, 3.004, -16.858], [-11.398, 1.389, -16.764], [-7.366, 5.142, -16.654], [-6.084, 2.344, -16.009], [-2.183, 0.27, -15.851], [-10.126, 4.339, -15.762], [-4.762, 4.637, -14.765], [-1.008, 3.234, -14.694], [-9.004, 1.728, -14.635], [-11.738, 0.586, -13.869], [-6.605, 0.738, -13.852], [-3.786, 1.473, -13.605], [-7.974, 4.342, -12.374], [-10.168, 2.644, -12.287], [-3.94, 4.314, -12.198], [-5.937, 2.642, -12.149], [-1.973, 2.811, -12.102], [-12.012, 4.273, -12.053], [-10.017, 1.463, -10.089], [-2.0, 1.388, -10.066], [-8.038, 5.691, -10.077], [-4.039, 5.633, -10.071], [-6.024, 1.42, -10.016], [-12.005, 5.665, -10.006], [-10.028, 2.841, -8.043], [-2.006, 2.815, -8.042], [-8.033, 4.283, -8.054], [-6.023, 2.853, -8.025], [-4.003, 4.252, -8.034], [0.0, 4.243, -8.012], [-2.007, 1.419, -6.02], [-10.033, 1.419, -6.02], [-6.02, 1.419, -6.02], [0.0, 0.0, -6.02], [-8.027, 0.0, -6.02], [-4.013, 0.0, -6.02], [0.0, 4.257, -4.013], [-8.027, 4.257, -4.013], [-4.013, 4.257, -4.013], [-10.033, 2.838, -4.013], [-6.02, 2.838, -4.013], [-2.007, 2.838, -4.013], [-10.033, 1.419, -2.007], [-6.02, 1.419, -2.007], [-2.007, 1.419, -2.007], [-8.027, 0.0, -2.007], [-4.013, 0.0, -2.007], [0.0, 0.0, -2.007], [-8.027, 4.257, 0.0], [-4.013, 4.257, 0.0], [0.0, 4.257, 0.0], [-6.02, 2.838, 0.0], [-2.007, 2.838, 0.0], [-10.033, 2.838, 0.0], [-6.02, 1.419, 2.007], [-2.007, 1.419, 2.007], [-10.033, 1.419, 2.007], [-4.013, 0.0, 2.007], [0.0, 0.0, 2.007], [-8.027, 0.0, 2.007], [-4.013, 4.257, 4.013], [0.0, 4.257, 4.013], [-8.027, 4.257, 4.013], [-2.007, 2.838, 4.013], [-10.033, 2.838, 4.013], [-6.02, 2.838, 4.013], [-2.007, 1.419, 6.02], [-10.033, 1.419, 6.02], [-6.02, 1.419, 6.02], [0.0, 0.0, 6.02], [-8.027, 0.0, 6.02], [-4.013, 0.0, 6.02], [-6.038, 2.866, 8.007], [-4.006, 4.26, 8.017], [-8.071, 4.245, 8.026], [-1.988, 2.861, 8.003], [-12.017, 4.261, 8.057], [-10.048, 2.772, 8.098], [-3.979, 0.066, 9.985], [-6.057, 1.418, 9.987], [-8.096, 5.668, 10.036], [-1.946, 1.47, 10.005], [-12.002, 5.681, 10.086], [-10.055, 1.493, 10.236], [-4.009, 4.283, 11.986], [-6.0, 2.811, 12.055], [-8.079, 4.231, 12.08], [-1.955, 2.895, 12.025], [-0.139, 4.54, 12.279], [-10.184, 2.701, 12.61], [-6.109, 0.255, 12.904], [-1.294, 1.064, 13.922], [-4.175, 2.369, 14.142], [-8.719, 0.27, 14.207], [-3.789, 5.247, 14.635], [-7.478, 3.047, 14.696], [-11.393, 4.721, 14.917], [-10.531, 2.027, 15.847], [-6.246, 0.504, 16.058], [-2.026, 3.509, 16.117], [-1.124, 0.834, 16.97], [-5.09, 3.292, 17.011], [-9.024, 4.957, 16.987], [-11.788, 4.021, 18.06], [-3.852, 0.31, 18.058], [-7.9, 2.281, 17.978], [-2.592, 3.096, 19.018], [-6.644, 5.18, 19.028], [-10.631, 1.272, 18.935], [-1.318, 0.314, 20.038], [-5.43, 2.324, 20.003], [-9.391, 4.236, 20.045], [-4.162, 5.192, 20.957], [-8.174, 1.492, 21.045], [-12.159, 3.183, 21.004], [-2.975, 2.329, 21.972], [-6.957, 4.374, 22.038], [-10.902, 0.532, 22.065]]}, "structure_relaxed_in_r2scan": {"lattice_angstrom": [[0.0, 5.676, 0.0], [-12.04, 0.0, 0.0], [1.583, 2.056, 39.917]], "species": ["Mg", "Mg", "Mg", "In", "In", "In", "Mg", "Mg", "Mg", "In", "Ge", "Mg", "In", "Ge", "Ge", "Ge", "Ge", "Ge", "Ge", "Ge", "Ge", "Ge", "Ge", "Ge", "Ge", "Ge", "Ge", "Ge", "Ge", "Ge", "Ge", "Ge", "Ge", "Ge", "Ge", "Ge", "Ge", "Ge", "Ge", "Ge", "Ge", "Ge", "Ge", "Ge", "Ge", "Ge", "Ge", "Ge", "Ge", "Ge", "Ge", "Ge", "Ge", "Ge", "Ge", "Ge", "Ge", "Ge", "Ge", "Ge", "Ge", "Ge", "Ge", "Ge", "Ge", "Ge", "Ge", "Ge", "Ge", "Ge", "Ge", "Ge", "Ge", "Ge", "Ge", "Ge", "Ge", "Ge", "Ge", "Ge", "Ge", "Ge", "Ge", "Ge", "Ge", "Ge", "Ge", "Ge", "Ge", "Mg", "Mg", "In", "Mg", "In", "In", "Mg", "Mg", "In", "In", "In", "Mg", "Mg", "Mg", "In", "In", "In", "Mg", "Mg", "Mg", "In", "In", "In", "Mg", "Mg", "Mg", "In", "In", "In"], "cartesian_positions_angstrom": [[-3.268, 3.002, -16.892], [-11.393, 1.393, -16.771], [-7.365, 5.119, -16.69], [-6.098, 2.302, -16.012], [-2.221, 0.289, -15.872], [-10.176, 4.312, -15.832], [-4.792, 4.606, -14.72], [-1.012, 3.263, -14.663], [-8.981, 1.741, -14.55], [-11.774, 0.622, -13.826], [-6.561, 0.768, -13.785], [-3.78, 1.43, -13.516], [-7.964, 4.362, -12.336], [-10.165, 2.664, -12.256], [-3.928, 4.29, -12.172], [-5.953, 2.667, -12.122], [-1.946, 2.81, -12.082], [-11.999, 4.29, -12.03], [-10.028, 1.476, -10.065], [-1.997, 1.383, -10.054], [-8.05, 5.71, -10.05], [-4.047, 5.632, -10.058], [-6.024, 1.424, -10.005], [-12.004, 5.674, -9.989], [-10.03, 2.851, -8.029], [-2.007, 2.82, -8.038], [-8.033, 4.278, -8.048], [-6.022, 2.855, -8.017], [-4.001, 4.246, -8.026], [-0.001, 4.241, -8.004], [-2.007, 1.419, -6.02], [-10.033, 1.419, -6.02], [-6.02, 1.419, -6.02], [0.0, 0.0, -6.02], [-8.027, 0.0, -6.02], [-4.013, 0.0, -6.02], [0.0, 4.257, -4.013], [-8.027, 4.257, -4.013], [-4.013, 4.257, -4.013], [-10.033, 2.838, -4.013], [-6.02, 2.838, -4.013], [-2.007, 2.838, -4.013], [-10.033, 1.419, -2.007], [-6.02, 1.419, -2.007], [-2.007, 1.419, -2.007], [-8.027, 0.0, -2.007], [-4.013, 0.0, -2.007], [0.0, 0.0, -2.007], [-8.027, 4.257, 0.0], [-4.013, 4.257, 0.0], [0.0, 4.257, 0.0], [-6.02, 2.838, 0.0], [-2.007, 2.838, 0.0], [-10.033, 2.838, 0.0], [-6.02, 1.419, 2.007], [-2.007, 1.419, 2.007], [-10.033, 1.419, 2.007], [-4.013, 0.0, 2.007], [0.0, 0.0, 2.007], [-8.027, 0.0, 2.007], [-4.013, 4.257, 4.013], [0.0, 4.257, 4.013], [-8.027, 4.257, 4.013], [-2.007, 2.838, 4.013], [-10.033, 2.838, 4.013], [-6.02, 2.838, 4.013], [-2.007, 1.419, 6.02], [-10.033, 1.419, 6.02], [-6.02, 1.419, 6.02], [0.0, 0.0, 6.02], [-8.027, 0.0, 6.02], [-4.013, 0.0, 6.02], [-6.027, 2.874, 7.997], [-3.998, 4.26, 8.013], [-8.062, 4.246, 8.021], [-1.985, 2.86, 7.994], [-12.014, 4.254, 8.049], [-10.037, 2.782, 8.085], [-3.962, 0.069, 9.976], [-6.049, 1.416, 9.965], [-8.083, 5.685, 10.013], [-1.922, 1.461, 9.993], [-11.977, 5.683, 10.065], [-10.043, 1.506, 10.211], [-3.98, 4.234, 11.936], [-5.99, 2.818, 12.034], [-8.086, 4.214, 12.026], [-1.91, 2.891, 11.995], [-0.128, 4.58, 12.28], [-10.178, 2.683, 12.601], [-6.101, 0.252, 12.802], [-1.303, 1.109, 13.931], [-4.17, 2.376, 14.099], [-8.691, 0.287, 14.138], [-3.794, 5.261, 14.522], [-7.462, 3.059, 14.67], [-11.406, 4.734, 14.898], [-10.366, 2.102, 15.952], [-6.256, 0.459, 16.004], [-2.101, 3.595, 16.168], [-1.075, 0.918, 16.978], [-5.118, 3.279, 17.022], [-9.027, 4.967, 16.966], [-11.826, 4.03, 18.08], [-3.835, 0.274, 18.041], [-7.916, 2.284, 17.978], [-2.611, 3.077, 19.077], [-6.667, 5.197, 19.023], [-10.652, 1.254, 18.984], [-1.364, 0.318, 20.074], [-5.447, 2.29, 20.04], [-9.397, 4.221, 20.038], [-4.203, 5.18, 21.012], [-8.213, 1.49, 21.043], [-12.186, 3.15, 21.031], [-3.049, 2.302, 22.032], [-7.026, 4.343, 22.048], [-10.934, 0.488, 22.057]]}}], "notes_on_the_results": {"notes": ["at hole barriers under 0.02 eV the Fermi level is inside r²SCAN's own valence band, whose holes may hold the barrier up", "the search could add or remove atoms at the chemical potentials given, as if from a reservoir, and the interface energy includes what that gained; had the two crystals been their only source, with pure elements left over, the same cells would give 0.52 J/m², or less if those elements reacted in turn"]}, "run_times": ["structure search with the learned potential PET-MAD, 6 runs (77 to 168 atoms): 255 to 652 s each on 16 vCPUs (AMD EPYC, Intel Xeon).", "r²SCAN relaxation in our DFT code, 4 runs (118 to 168 atoms): 138 to 520 s each on 16 vCPUs (AMD EPYC, Intel Xeon).", "r²SCAN single point in our DFT code (167 atoms): 460 s on 60 vCPUs (AMD EPYC).", "r²SCAN single point in our DFT code, 2 runs (163 to 168 atoms): 112 to 180 s each on 60 vCPUs (AMD EPYC, Intel Xeon).", "r²SCAN single point in our DFT code (118 atoms): 275 s on 16 vCPUs (Intel Xeon)."]}